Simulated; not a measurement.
{"formula": "Rb3TlZn2F8", "space_group": "P-3m1", "property": "orbital make-up of the electronic states", "method": {"name": "r²SCAN, with Löwdin's projections of the states", "program": "our DFT code", "known_error": "In our tests on 61 crystals, our DFT code and VASP agreed within 0.05 eV on a centre and 1 point on a share nine times in ten, but another choice of orbitals often changes a share by 10 to 60% of itself, and typically moves a centre by 0.1 eV, or by 0.3 for an early metal's d and 0.7 for a metal's p."}, "notes": ["Our DFT code projects the states on free atoms' orbitals, made orthogonal by Löwdin's method, and our own script averages over energy, so counts and shares are approximate.", "A shell's centre is the mean energy of the middle 80% of its filled states, over all its element's atoms, and its marks are the means around their 10% and 90% points. Its count includes its share of the bonds, so a formally empty shell has one too.", "What a shell has below the lowest energy that is counted, as in the 2s bands of N, O and F, is left out, so its count can be short.", "In our tests against measurement (in arXiv:1505.05245 and arXiv:2007.11150), r²SCAN put the d states of Zn and Cd 1.6 to 3.2 eV too high.", "Energies are from the valence-band top, and states are counted down to −12 eV, or −17 for Rb 4p, Tl 6s and Zn 3d. A shell may have gaps between its marks, so its centre is a mean and needn't be a level. Weight in a distant band can pull a mark far out, and the centre too.", "The shares of the highest filled and the lowest empty state are means over any states that are degenerate with them. Those within 0.3 eV can differ, since a flatter band nearby can outweigh that state.", "These states are calculated without spin–orbit coupling, which would split Rb 4p and Tl 6p.", "The remaining notes are on the crystal's structure and ground state.", "Without spin–orbit coupling, the gap in r²SCAN of a halide of Tl or Pb is typically about 10% too narrow."], "caution": "Some of these results are doubtful; see the notes after them.", "values": {"filled_shells": {"Rb 4p": {"electrons_per_atom": 6.0, "centre_eV": -9.27, "lower_mark_eV": -9.5, "upper_mark_eV": -9.0}, "Tl 6s": {"electrons_per_atom": 1.8, "centre_eV": -2.12, "lower_mark_eV": -5.7, "upper_mark_eV": -0.1}, "Tl 6p": {"electrons_per_atom": 0.4, "centre_eV": -3.95, "lower_mark_eV": -8.5, "upper_mark_eV": -1.7}, "Zn 3d": {"electrons_per_atom": 9.9, "centre_eV": -3.92, "lower_mark_eV": -5.1, "upper_mark_eV": -1.6}, "F 2p": {"electrons_per_atom": 5.8, "centre_eV": -2.93, "lower_mark_eV": -4.9, "upper_mark_eV": -1.6}}, "shares_within_0.3_eV_of_the_valence_band_top_percent": {"Tl 6s": 44, "F 2p": 44, "Zn 3d": 8, "the rest": 5}, "shares_within_0.3_eV_of_the_conduction_band_bottom_percent": {"Tl 6p": 21, "F 2p": 7, "Tl 6s": 4, "the rest": 68}, "shares_of_the_highest_filled_state_percent": {"Tl 6s": 45, "F 2p": 44, "Zn 3d": 7, "the rest": 4}, "shares_of_the_lowest_empty_state_percent": {"Tl 6p": 15, "F 2p": 5, "the rest": 79}}, "structure": {"cell": {"a": 6.309, "c": 8.167}, "sites": [["Rb", "1a", 0, 0, 0], ["Rb", "2d", "1/3", "2/3", 0.3594], ["Tl", "1b", 0, 0, 0.5], ["Zn", "2d", "1/3", "2/3", 0.818], ["F", "2d", "1/3", "2/3", 0.0443], ["F", "6i", 0.177, 0.823, 0.7143]], "relaxed_in": "r²SCAN", "starting_structure": "a calculated one from the Alexandria database"}, "ground_state": {"method": "r²SCAN", "program": "our DFT code", "energy_above_hull_meV_per_atom": 114, "magnetic_order": "none"}, "notes_on_the_results": {"notes": ["The highest energy at which Rb 4p holds most of the states is −8.89 eV, and the next band begins 3.15 eV above that.", "The rest of the states lies in shells that aren't named, such as most elements' outer s, or in no orbital, as between the atoms. At the conduction-band bottom it is so large that the named shells are a poor description. Most metals' empty p shells aren't projected on, so their neighbours' counts and shares take in part of that weight."]}, "run_times": {"this_property": ["Our DFT code, r²SCAN single point with density of states (14 atoms, 75 k-points, 700-point k-mesh for the density of states): 18 s on 16 vCPUs (Intel Xeon)."]}}